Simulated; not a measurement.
{"material": "amorphous ZrSiO₄", "defect": "Nb in place of Zr", "method": "These results are calculated by density functional theory, in the hybrid HSE06 unless a key names another functional. The film is modelled by 6 periodic cells, with no surface, which were chosen from 8 for a low energy, a wide gap and few dangling bonds. First the learned potential PET-MAD-S 1.6 quenched them from the melt at about 70 K/ps, with springs to keep hot anions from pairing. r²SCAN then aged each by keeping whichever of over 100 local disturbances lowered it, and r²SCAN+rVV10 relaxed it to zero stress. Plain r²SCAN then relaxed its atoms once more. Each site is a random Zr atom of a cell. The film only relaxes about the defect, and isn't melted or annealed with it, so an impurity that was there during growth may be bonded otherwise. Our plane-wave PAW DFT code relaxed each charge at fixed volume and spin, first in r²SCAN (500 eV) from distorted starts and from the neighbouring charges' structures, and then in HSE06 (450 eV) from the best of those, at Γ. Spin–orbit coupling and zero-point motion are left out. Charged cells have Kumagai and Oba's correction, and vertical levels that of Gake et al., both in our own code, with the film's dielectric constants from perturbation theory in r²SCAN, at Γ in one to three of its cells.", "known_error": "In our tests, mostly on vacancies, H and main-group guests in oxides and nitrides, a site's thermodynamic level in HSE06 moved by 0.05 eV in VASP at the same structures (root mean square), by 0.2 in a cell four times as large, and by 0.2 with 60% more starts, which moved a mean of six sites by 0.1. Most hardly moved, and a few by 1 eV or more. Those starts moved HSE06's vertical levels by 0.4 eV, and formation energies in both HSE06 and r²SCAN by 0.2, apart from two sites in Si₃N₄. Where we compared them, HSE06's gaps of such cells lay from about 1.5 eV under measured ones (SiO₂ and AlN) to about 1 over (Nb₂O₅), so whether a level near an edge is in a real film's gap isn't settled.", "check_against_measurements": "In HSE06, eleven vertical levels in amorphous oxides were 0.9 eV from measured absorption, photoemission and detrapping energies (root mean square), which misses our bar of 0.6, though an absorption also has the attraction that these leave out. The error in a change was 1.2 eV, against 2.1 for predicting none. HSE06's thermodynamic levels in two silicate glasses failed against redox potentials in melts: under 80% of pairs were in order, and changes were worse than predicting none. A melt compensates each charge and these cells don't, and the errors follow the defect's charge, by about 1 eV for each unit.", "definitions": "A level is the Fermi level at which two relaxed charges are equal in energy, whatever barrier lies between them. A vertical level keeps the atoms of its first charge, and has no attraction between electron and hole. Each method's edges are its own highest filled and lowest empty levels of the same cell with nothing added. They can be tail states, and they and the film's own traps can lie on the miscoordinated atoms that a fast quench leaves. U is the level at which a charge gains an electron less that at which it loses one. It is given only at sites where every carrier is on or beside the defect, and the spin on the Nb changes in both steps with no bond between anions made or broken, so its mean needn't be the difference of the mean levels. A carrier counts as spread if under about half of it lies in a sphere of 15 atoms' volume. So small a cell can't hold a shallow, hydrogen-like state. A state with no unpaired electron is spin-restricted. Each method has its own state of each charge, which is the lowest that it found, except that one with a spread carrier has to be 0.7 eV lower to count, and one with a carrier trapped elsewhere 0.5 eV. Charges that weren't tried can be lower, as the film itself can trap further carriers. A bond is any contact within 0.45 Å of the covalent radii's sum that no third atom bridges at over 80°. Formation energies have the Fermi level at the method's own valence edge, and exchange atoms with bcc Nb and ω-Zr. They leave out what the glass itself gained, where undoing the defect shows a gain. If the Nb held all the change, its formal valence would be the charge plus 4. An atom's spin or share is that in its Voronoi cell.", "charges_tried": ["+1", "0", "−1"], "site": "6 of 6", "place_angstrom": [9.2, 6.89, 10.25], "bonds_of_the_Zr_that_was_there_in_r2scan": "O at 2.09, O at 2.11, O at 2.12, O at 2.15, O at 2.23, O at 2.27, O at 2.44 Å", "the_host_cells_atoms_by_number_of_bonds_in_r2scan": {"O": {"2": 35, "3": 34, "4": 3}, "Si": {"4": 18}, "Zr": {"5": 2, "6": 10, "7": 6}}, "structure_before_relaxing_made_from_the_r2scan_host": {"lattice_angstrom": [[11.493, 0.127, -0.229], [0.129, 11.53, 0.532], [-0.223, 0.533, 11.874]], "positions_angstrom": {"O1": [0.69, 11.19, 5.48], "O2": [3.76, 3.92, 1.26], "O3": [10.2, 10.14, 3.83], "O4": [6.95, 8.45, 7.84], "O5": [6.27, 6.02, 8.61], "O6": [3.19, 11.39, 8.85], "O7": [3.93, 5.15, 7.48], "O8": [8.71, 8.94, 1.39], "O9": [8.44, 11.08, 5.5], "O10": [2.68, 10.1, 6.4], "O11": [10.08, 3.16, 7.82], "O12": [5.23, 7.72, 4.8], "O13": [10.98, 7.57, 9.25], "O14": [10.46, 5.07, 10.06], "O15": [11.54, 8.64, 5.4], "O16": [4.95, 1.86, 7.53], "O17": [3.82, 9.1, 10.24], "O18": [7.54, 11.36, 7.92], "O19": [10.24, 3.72, 0.63], "O20": [3.02, 7.05, 5.9], "O21": [3.48, 1.28, 5.2], "O22": [6.88, 4.84, 4.14], "O23": [6.75, 7.47, 2.42], "O24": [1.28, 9.05, 11.17], "O25": [6.57, 9.98, 9.75], "O26": [8.97, 4.36, 5.8], "O27": [11.13, 8.78, 13.45], "O28": [5.29, 3.03, 3.14], "O29": [2.55, 6.64, 0.9], "O30": [4.29, 5.33, 4.16], "O31": [8.18, 4.93, 10.75], "O32": [4.55, 6.66, 10.72], "O33": [1.39, 9.73, 3.57], "O34": [9.21, 3.63, 3.26], "O35": [4.28, 10.37, 4.34], "O36": [6.21, 10.03, 1.52], "O37": [0.1, 1.9, 9.8], "O38": [2.37, 0.59, 2.05], "O39": [9.17, 9.41, 8.63], "O40": [11.55, 9.71, 7.76], "O41": [2.96, 7.49, 3.36], "O42": [4.43, 7.83, 7.79], "O43": [8.82, 8.46, 5.57], "O44": [0.95, 11.07, 9.72], "O45": [5.23, 10.45, 7.42], "O46": [7.61, 9.39, 3.67], "O47": [5.19, 3.4, 5.66], "O48": [7.07, 6.38, 6.16], "O49": [8.57, 1.82, 6.14], "O50": [11.35, 6.31, 6.96], "O51": [7.18, 7.32, 10.57], "O52": [2.22, 6.84, 8.62], "O53": [2.78, 11.99, 0.08], "O54": [0.15, 0.36, 0.32], "O55": [9.56, 6.41, 0.81], "O56": [5.38, 3.83, 9.91], "O57": [4.55, 0.02, 10.54], "O58": [10.07, 11.45, 10.59], "O59": [1.4, 2.62, 0.62], "O60": [7.43, 3.57, 7.74], "O61": [6.29, 3.94, 0.83], "O62": [5.07, 1.53, 1.05], "O63": [3.18, 9.65, 1.08], "O64": [9.4, 2.46, 10.74], "O65": [1.08, 3.78, 8.33], "O66": [8.83, 6.71, 8.18], "O67": [0.55, 1.43, 7.18], "O68": [9.76, 8.74, 11.14], "O69": [8.99, 6.11, 3.79], "O70": [1.56, 5.66, 10.85], "O71": [0.67, 4.98, 2.42], "O72": [6.17, 1.0, 5.34], "Si73": [4.84, 1.78, 5.86], "Si74": [0.12, 2.5, 8.3], "Si75": [5.39, 4.18, 4.24], "Si76": [7.24, 8.97, 2.07], "Si77": [8.52, 4.61, 4.3], "Si78": [9.54, 4.05, 10.99], "Si79": [10.55, 1.3, 10.58], "Si80": [7.65, 9.83, 8.53], "Si81": [5.1, 3.08, 1.51], "Si82": [3.36, 6.64, 7.47], "Si83": [7.32, 6.81, 7.65], "Si84": [8.76, 3.23, 6.93], "Si85": [0.22, 9.81, 4.7], "Si86": [9.93, 8.02, 0.87], "Si87": [7.61, 0.58, 5.95], "Si88": [3.86, 6.85, 4.49], "Si89": [8.87, 9.81, 4.64], "Si90": [1.6, 1.04, 0.66], "Zr91": [2.65, 11.39, 4.5], "Zr92": [10.99, 9.79, 9.79], "Zr93": [1.9, 8.35, 1.93], "Zr94": [1.38, 11.11, 7.67], "Zr95": [5.49, 4.02, 8.0], "Zr96": [1.93, 4.5, 0.93], "Zr97": [0.52, 5.55, 8.96], "Zr98": [2.58, 10.75, 10.82], "Zr99": [4.62, 11.22, 1.19], "Zr100": [10.51, 8.03, 7.04], "Zr101": [10.24, 4.96, 2.11], "Zr102": [5.49, 8.12, 9.6], "Zr103": [6.39, 4.79, -0.94], "Zr104": [2.58, 7.43, 10.82], "Zr105": [4.42, 9.31, 6.1], "Zr106": [7.33, 7.28, 4.37], "Zr107": [5.13, 11.56, 9.09], "Nb108": [9.2, 6.89, 10.25]}}, "gap_in_hse06_ev": 5.68, "gap_in_r2scan_ev": 4.44, "levels": [{"charges": "+1/0", "above_valence_edge_in_hse06_ev": 3.45, "below_conduction_edge_in_hse06_ev": 2.22, "above_valence_edge_in_r2scan_ev": 2.81}, {"charges": "0/−1", "above_valence_edge_in_hse06_ev": 4.35, "below_conduction_edge_in_hse06_ev": 1.33, "above_valence_edge_in_r2scan_ev": 3.6}], "vertical_levels": [{"from_charge": "+1", "to_charge": "0", "above_valence_edge_in_hse06_ev": 4.65, "below_conduction_edge_in_hse06_ev": 1.03}, {"from_charge": "0", "to_charge": "+1", "above_valence_edge_in_hse06_ev": 2.25, "below_conduction_edge_in_hse06_ev": 3.42}, {"from_charge": "0", "to_charge": "−1", "above_valence_edge_in_hse06_ev": 5.57, "below_conduction_edge_in_hse06_ev": 0.1}, {"from_charge": "−1", "to_charge": "0", "above_valence_edge_in_hse06_ev": 3.14, "below_conduction_edge_in_hse06_ev": 2.54}], "u_by_charge_in_hse06_ev": {"0": 0.9}, "states_in_hse06": [{"charge": "+1", "unpaired_electrons": 0, "lowest_of_the_charges_tried_at_fermi_levels": "below 3.45 eV", "formation_energy_in_r2scan_ev": 0.56, "correction_included_in_hse06_ev": 0.13, "bonds_of_the_added_Nb": "O at 1.91, O at 2.00, O at 2.01, O at 2.04, O at 2.13, O at 2.18, O at 2.33 Å", "unpaired_electrons_tried_in_either_method": [0], "starts": {"HSE06": 1, "r²SCAN": 7}, "largest_force_ev_per_angstrom": 0.049, "relaxed_positions_of_atoms_that_moved_over_0.15_angstrom": {"O51": [7.37, 7.35, 10.48]}}, {"charge": "0", "unpaired_electrons": 1, "carriers": "on or beside the defect", "lowest_of_the_charges_tried_at_fermi_levels": "above 3.45 eV and below 4.35 eV", "formation_energy_in_r2scan_ev": 3.37, "bonds_of_the_added_Nb": "O at 2.01, O at 2.06, O at 2.12, O at 2.15, O at 2.24, O at 2.25, O at 2.26 Å", "atoms_with_most_spin": [{"atom": "Nb108", "spin": 0.8}], "unpaired_electrons_tried_in_either_method": [1], "starts": {"HSE06": 1, "r²SCAN": 8}, "largest_force_ev_per_angstrom": 0.041, "relaxed_positions_of_atoms_that_moved_over_0.15_angstrom": {"O39": [9.22, 9.54, 8.5], "O68": [9.64, 8.82, 11.07]}}, {"charge": "−1", "unpaired_electrons": 2, "carriers": "on or beside the defect", "lowest_of_the_charges_tried_at_fermi_levels": "above 4.35 eV", "formation_energy_in_r2scan_ev": 6.97, "correction_included_in_hse06_ev": 0.15, "bonds_of_the_added_Nb": "O at 2.16, O at 2.21, O at 2.21, O at 2.21, O at 2.26, O at 2.27, O at 2.41 Å", "atoms_with_most_spin": [{"atom": "Nb108", "spin": 1.59}], "unpaired_electrons_tried_in_either_method": [0, 2], "starts": {"HSE06": 1, "r²SCAN": 14}, "largest_force_ev_per_angstrom": 0.023, "relaxed_positions_of_atoms_that_moved_over_0.15_angstrom": {"O14": [10.44, 4.98, 9.93], "O39": [9.22, 9.56, 8.5], "O51": [7.08, 7.29, 10.73], "O68": [9.64, 8.8, 11.06]}}]}